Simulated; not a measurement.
{"formula": "Pd6ZnBi", "space_group": "P4/mmm", "property": "electric field gradients and quadrupole couplings", "method": {"name": "r²SCAN", "program": "our DFT code", "known_error": "In our tests on 74 crystals, 83 quadrupole couplings of various elements lay typically 10% from the measured ones, and within 25% four times in five, though small ones can be far off."}, "notes": ["The gradients are for atoms at rest. Vzz is the tensor's principal value of largest size. A coupling is the size of eQVzz/h, for the isotope's tabulated quadrupole moment Q (Stone, IAEA, INDC(NDS)-0833, 2021, and for Bi arXiv:2503.19488). A site's number counts its element's sites in the structure's order. The gradients are calculated with harder PAW data than usual, which can change the gradients at elements other than Bi by about a tenth.", "Spin–orbit coupling is left out, which can move the gradients at and beside Bi. In our tests it moved some heavy elements' by next to nothing, and Bi's in Bi₂Se₃ by over half."], "caution": "Some of these results are doubtful; see the notes after them.", "structure": {"cell": {"a": 4.009, "c": 7.892}, "sites": [["Pd", "1a", 0, 0, 0], ["Pd", "1b", 0, 0, 0.5], ["Pd", "4i", 0, 0.5, 0.2348], ["Zn", "1c", 0.5, 0.5, 0], ["Bi", "1d", 0.5, 0.5, 0.5]], "relaxed_in": "r²SCAN", "starting_structure": "a calculated one from the Alexandria database"}, "values": {"sites": {"Pd1": {"Vzz_1e21_V_per_m2": -2.15, "asymmetry": 0.0, "isotope": "105Pd", "quadrupole_coupling_size_MHz": 34.2, "highest_NQR_line_MHz": 10.3}, "Pd2": {"Vzz_1e21_V_per_m2": -8.57, "asymmetry": 0.0, "isotope": "105Pd", "quadrupole_coupling_size_MHz": 137, "highest_NQR_line_MHz": 41.0}, "Pd3": {"Vzz_1e21_V_per_m2": -5.42, "asymmetry": 0.17, "isotope": "105Pd", "quadrupole_coupling_size_MHz": 86.4, "highest_NQR_line_MHz": 25.8}, "Zn": {"Vzz_1e21_V_per_m2": 0.26, "asymmetry": 0.0, "isotope": "67Zn", "quadrupole_coupling_size_MHz": 0.763, "highest_NQR_line_MHz": 0.229}, "Bi": {"Vzz_1e21_V_per_m2": 5.53, "asymmetry": 0.0, "Vzz_axis": "along c", "isotope": "209Bi", "quadrupole_coupling_size_MHz": 56.4, "highest_NQR_line_MHz": 9.4}}}, "ground_state": {"method": "r²SCAN", "program": "our DFT code", "energy_above_hull_meV_per_atom": 19, "magnetic_order": "none"}, "notes_on_the_results": {"notes": ["By Löwdin's projections, Bi's p orbital along the axis of Vzz holds 1.00 electrons, and the two across it 1.00 each on average. These counts move charge from anions to cations, so they compare only between sites with like neighbours, and to about 0.03 electron. In our tests an imbalance of under 0.2 electron followed the gradient poorly.", "The gradient at Pd1, Pd2 and Pd3 is what is left of large parts that cancel. In our repeats of gradients over 0.3 × 10²¹ V/m² that passed our other checks, our DFT code's and VASP's sizes differed by over a quarter at 3 of 36 sites of Pd and 12 of 55 of Pt.", "At Pd1, Pd2, Pd3 and Zn, a coarser mesh of k-points may change the gradient by up to a quarter, or by 0.04 × 10²¹ V/m² where it is small."]}, "run_times": {"this_property": ["Our DFT code, r²SCAN single point with electric field gradients (8 atoms, 3,150 k-points, 800 eV cutoff): 37 s on 16 vCPUs (AMD EPYC).", "Our DFT code, r²SCAN single point with electric field gradients (8 atoms, 1,440 k-points, 800 eV cutoff): 67 s on 4 vCPUs (AMD EPYC).", "Our DFT code, r²SCAN single point (8 atoms, 720 k-points): 32 s on 4 vCPUs (AMD EPYC).", "Together these used 16 vCPU-minutes."]}}